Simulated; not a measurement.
{"formula": "NiCu5Zn4", "space_group": "P4/mmm", "property": "magnetic ground state among collinear orders", "method": {"name": "r²SCAN", "program": "dft", "known_error": "On metals of V to Ni other than oxides and halides in our tests, it told rightly whether a magnet has a net moment or is an antiferromagnet in 82 of 96, made strong magnets' net moments 14% too large on average, and gave moments to 13 of 22 that have no magnetic order. Its competing phases and elements may have used any of our builds. Put on one zero, their energies agreed within 0.13 meV per atom in nine of ten, but about one magnetic run in fifty ended in another state."}, "notes": ["The moments are spins alone, and a site's is that within a sphere whose radius is about 0.4 of its atom's shortest bond.", "Moments that are too large can reverse the polarisation's sign, as they do in iron.", "In our tests r²SCAN made most magnetic metals' net moments too large, a few by over half. A weak moment can be several times too large, and even a large one may not be real."], "caution": "Some of these results are doubtful; see the notes after them.", "values": {"magnetic_order": "ferromagnetic", "kind_of_order_is_decided_in_this_method": false, "net_moment_μB_per_formula_unit": 0.25, "magnetisation_T": 0.024, "site_moments_μB": {"Ni": 0.27}, "spin_polarisation_at_fermi_level_percent": -5, "list_of_orders": [{"order": "spins opposed in all of the Ni–Ni pairs at 14.43 Å (0.2 μB on Ni)", "energy_meV_per_magnetic_atom": -0.6}, {"order": "parallel spins", "energy_meV_per_magnetic_atom": 0}, {"order": "no moments", "energy_meV_per_magnetic_atom": 1.7}]}, "structure": {"cell": {"a": 2.897, "c": 14.427}, "sites": [["Ni", "1a", 0, 0, 0], ["Cu", "1d", 0.5, 0.5, 0.5], ["Cu", "2h", 0.5, 0.5, 0.093], ["Cu", "2h", 0.5, 0.5, 0.2952], ["Zn", "2g", 0, 0, 0.1914], ["Zn", "2g", 0, 0, 0.3979]], "relaxed_in": "r²SCAN", "starting_structure": "a calculated one from the Alexandria database"}, "ground_state": {"method": "r²SCAN", "program": "dft", "energy_above_hull_meV_per_atom": 55}, "notes_on_the_results": {"notes": ["By their coarse meshes of k-points, the list's energies can be several meV off.", "The polarisation is averaged over about 0.1 eV, and is negative since it favours the minority spin.", "The magnetic order is undecided, since the lowest states are too close to rank with confidence. The values are for one of them. DFT often gives a metal weak moments that the real one lacks, so this one's may not be real.", "This is the lowest state found from seven collinear starts. The list's distances and energies, per Ni, are from rougher runs with fewer k-points, on the structure relaxed from parallel spins. With the full k-points, and relaxed only where that promised a gain, the best other state lies within 0.1 meV per Ni of it."]}}